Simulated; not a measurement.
{"formula": "ErP3O9", "space_group": "Cc", "property": "refractive index and optical absorption", "method": {"name": "r²SCAN by independent particles, moved to HSE06's gap, without excitons, local fields, phonons or spin–orbit coupling", "program": "our DFT code", "known_error": "We have no test with 4f electrons held in the core, and in our tests on 54 other crystals with direct gaps over 1.2 eV, it missed the refractive index measured below the gap by 3% on average."}, "notes": ["The 4f electrons of Er are held in the core, so every transition from or to them is missing, and the real crystal can absorb light below these onsets.", "The onsets share the error of HSE06's gap. In our tests on 19 crystals other than halides to which it gave over 6 eV, HSE06 missed the measured gap, mostly an edge of absorption, by 0.65 eV on average, and was usually too narrow.", "The remaining notes are on the crystal's structure and ground state.", "Er is calculated as trivalent, with its 4f electrons held in the core, so their moment and levels are left out. Its PAW file is pslibrary's, regenerated with an added f projector that was set by agreement with VASP.", "The gap in r²SCAN is usually too narrow, but the 4f levels that are left out, above all Pr's and Tb's, can really lie inside a wide gap, and make the real one narrower still."], "caution": "The crystal's structure or ground state is in some doubt; see the notes after the results.", "values": {"refractive_index_at_long_wavelengths": 1.55, "electronic_permittivity": 2.41, "refractive_index_at_589_nm": 1.56, "refractive_index_at_589_nm_by_polarisation": {"along b": 1.56, "nearly perpendicular to the ab plane": 1.56, "at 6° from a": 1.57}, "birefringence_at_long_wavelengths": 0.014, "birefringence_at_589_nm": 0.015, "abbe_number": 79, "onset_of_direct_absorption_at_1_per_μm_eV": 8.67, "onset_above_band_gap_eV": 1.01, "onset_of_direct_absorption_at_10_per_μm_eV": 9.04, "direct_absorption_at_589_nm_per_μm": 0, "efficiency_of_an_ideal_solar_cell_0.5_μm_thick_by_direct_absorption_percent": 0.0}, "structure": {"cell": {"a": 14.116, "b": 6.709, "c": 10.02, "beta": 127.56}, "sites": [["Er", "4a", 0, 0.2335, 0], ["P", "4a", 0.1508, 0.4122, 0.8342], ["P", "4a", 0.2574, 0.0796, 0.7734], ["P", "4a", 0.3485, 0.3949, 0.664], ["O", "4a", 0.065, 0.3204, 0.856], ["O", "4a", 0.1023, 0.4876, 0.1717], ["O", "4a", 0.1361, 0.0094, 0.6298], ["O", "4a", 0.229, 0.4288, 0.479], ["O", "4a", 0.249, 0.2506, 0.8766], ["O", "4a", 0.3196, 0.1838, 0.7021], ["O", "4a", 0.3442, 0.0696, 0.3979], ["O", "4a", 0.3623, 0.453, 0.283], ["O", "4a", 0.4507, 0.3702, 0.6586]], "relaxed_in": "r²SCAN", "starting_structure": "a guess, made by putting other elements into another crystal's structure, and relaxing or resizing it with learned potentials"}, "ground_state": {"method": "r²SCAN", "program": "our DFT code", "energy_above_hull_meV_per_atom": 11, "magnetic_order_without_4f_moments": "none"}, "notes_on_the_results": {"notes": ["Every transition is moved up by 1.18 eV, which makes the least direct gap 7.70 eV, as in HSE06. The band gap in HSE06 is 7.66 eV, and without phonons nothing is absorbed between the two.", "The transition across r²SCAN's least direct gap, at Γ, is weak: its Kane energy 2|p|²/m is 0.10 eV, as a mean over polarisations. The first transition at that point whose mean Kane energy is 1 eV or more lies 1.43 eV higher.", "Direct absorption that is under 1 per μm, but can still matter in a thick piece, begins at the least direct gap of 7.70 eV.", "Some polarisation reaches 1 per μm at 8.54 eV, and at 8.77 eV all of them do, a spread of 0.23 eV. The first polarisation lies at 12° from c and the last along b, 90° apart.", "Up to 15 eV, the mean ε₂, smoothed by 0.1 eV, has peaks of 2.2 at 9.5 eV and 3.2 at 11.3 eV.", "The remaining notes are on the crystal's structure and ground state.", "The crystal lies 11 meV per atom above another structure of this formula, one from the Materials Project in space group P2_1/m."]}, "run_times": {"this_property": ["Our DFT code, HSE06 single point with band energies (26 atoms, 18 k-points, bands at 6 k-points): 4.5 min on 16 vCPUs (Intel Xeon).", "Our DFT code, r²SCAN single point with independent-particle optics (26 atoms, 45 k-points, 181 bands, k·p interpolation between the k-points): 2.7 min on 4 vCPUs (Intel Xeon).", "Our DFT code, r²SCAN single point with independent-particle optics (26 atoms, 45 k-points, 1 k-point for the optics, 70 empty bands): 74 s on 4 vCPUs (Intel Xeon).", "Together these used 87 vCPU-minutes."]}}